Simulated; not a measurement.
{"formula": "Ca2PdO4", "space_group": "Pbam", "property": "orbital make-up of the electronic states", "method": {"name": "r²SCAN, with Löwdin's projections of the states", "program": "our DFT code", "known_error": "In our tests on 61 crystals, our DFT code and VASP agreed within 0.05 eV on a centre and 1 point on a share nine times in ten, but another choice of orbitals often changes a share by 10 to 60% of itself, and typically moves a centre by 0.1 eV, or by 0.3 for an early metal's d and 0.7 for a metal's p."}, "notes": ["Our DFT code projects the states on free atoms' orbitals, made orthogonal by Löwdin's method, and our own script averages over energy, so counts and shares are approximate.", "A shell's centre is the mean energy of the middle 80% of its filled states, over all its element's atoms, and its marks are the means around their 10% and 90% points. Its count includes its share of the bonds, so a formally empty shell has one too.", "What a shell has below the lowest energy that is counted, as in the 2s bands of N, O and F, is left out, so its count can be short.", "Energies are from the valence-band top, and states are counted down to −12 eV. A shell may have gaps between its marks, so its centre is a mean and needn't be a level. Weight in a distant band can pull a mark far out, and the centre too.", "The shares of the highest filled and the lowest empty state are means over any states that are degenerate with them. Those within 0.3 eV can differ, since a flatter band nearby can outweigh that state.", "The rest of the states lies in shells that aren't named, such as most elements' outer s, or in no orbital, as between the atoms. Most metals' empty p shells aren't projected on, so their neighbours' counts and shares take in part of that weight.", "The empty d shell of Ca is projected on for the shares, and not for the counts.", "The d shell of Ca is wide enough to take in part of the neighbours' states, so its weight in the filled states can be too high."], "caution": "The crystal's structure or ground state is in some doubt; see the notes after the results.", "structure": {"cell": {"a": 5.756, "b": 9.422, "c": 3.204}, "sites": [["Ca", "4g", 0.0825, 0.3151, 0], ["Pd", "2b", 0, 0, 0.5], ["O", "4g", 0.213, 0.0488, 0], ["O", "4h", 0.1334, 0.8029, 0.5]], "relaxed_in": "r²SCAN", "starting_structure": "a calculated one from the Open Quantum Materials Database"}, "values": {"filled_shells": {"Pd 4d": {"electrons_per_atom": 7.9, "centre_eV": -3.63, "lower_mark_eV": -5.5, "upper_mark_eV": -0.6}, "O 2p": {"electrons_per_atom": 5.1, "centre_eV": -2.47, "lower_mark_eV": -5.0, "upper_mark_eV": -0.8}}, "shares_within_0.3_eV_of_the_valence_band_top_percent": {"O 2p": 62, "Pd 4d": 33, "Ca 3d": 2, "the rest": 3}, "shares_within_0.3_eV_of_the_conduction_band_bottom_percent": {"Pd 4d": 44, "O 2p": 43, "Ca 3d": 4, "the rest": 9}, "shares_of_the_highest_filled_state_percent": {"O 2p": 68, "Pd 4d": 29, "the rest": 3}, "shares_of_the_lowest_empty_state_percent": {"Pd 4d": 45, "O 2p": 38, "Ca 3d": 7, "the rest": 10}}, "ground_state": {"method": "r²SCAN", "program": "our DFT code", "energy_above_hull_meV_per_atom": 0, "magnetic_order": "none"}, "notes_on_the_results": {"notes": ["The remaining notes are on the crystal's structure and ground state.", "In our tests on compounds of Rh, Ir, Pd, Pt or Au with oxygen or a halogen, so narrow a gap in r²SCAN was typically 45 to 65% narrower than HSE06's, which may itself be too wide."]}, "run_times": {"this_property": ["Our DFT code, r²SCAN single point with density of states, 2 runs (14 atoms, 120 k-points, 1,020-point k-mesh for the density of states): 16 to 17 s each on 16 vCPUs (AMD EPYC).", "Of these, the runs added for the analysis of the shells (methods run: r²SCAN) used 4.3 vCPU-minutes.", "Of these, the runs added for the analysis of the band edges (methods run: r²SCAN) used 4.5 vCPU-minutes.", "A calculation may also rest on runs that weren't added for it."]}}